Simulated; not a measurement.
{"formula": "NaSmSe2", "space_group": "R-3m", "property": "point defect", "of": {"defect": "interstitial Se"}, "method": {"name": "r²SCAN+rVV10 supercell at one k-point, searched from several starting structures in PBEsol, corrected for its size, and set against HSE06's band edges", "program": "VASP 6.6.1, with our DFT code for the band edges and the permittivity, and pydefect 0.10.1 for the correction"}, "notes": ["Charges from +2 to −2 were calculated, in a supercell of 48 atoms whose images lie 11.1 Å apart. There, at one mean-value k-point, away from Γ, VASP relaxed 16 defect structures with PBEsol, and then, with r²SCAN+rVV10, the best at each charge that the defect held. A relaxation stops, often at its first step in the second functional, once it is predicted to gain under 4 meV more in the first or 8 meV in the second, and that gain is counted. One that runs out of steps may have up to 50 meV left. The size correction (after Kumagai and Oba) uses a static permittivity of 9.2 to 16.2 by axis.", "The competing phases have Sm only as trivalent, so a real phase with another valence could raise the defect's least cost.", "The remaining notes are on the crystal's structure and ground state.", "Sm is calculated as trivalent, with its 4f electrons held in the core, so their moment and levels are left out. Its PAW file is pslibrary's, regenerated with an added f projector that was set by agreement with VASP.", "Sm's empty 4f level may really lie below the conduction band, and narrow the gap.", "The gap in r²SCAN+rVV10 is usually too narrow, unless a real 4f level lies inside it."], "caution": "Some of these results are doubtful; see the notes after them.", "structure": {"cell": {"a": 4.191, "c": 20.617}, "sites": [["Na", "3a", 0, 0, 0], ["Sm", "3b", 0, 0, 0.5], ["Se", "6c", 0, 0, 0.2458]], "relaxed_in": "r²SCAN+rVV10", "starting_structure": "a calculated one from the Materials Project"}, "values": {"host_band_gap_eV": 2.54, "stable_charges": [2, 0, -2], "further_charges_may_be_stable": true, "transition_levels": [{"charges": "+2/0", "above_valence_band_eV": 0.4, "below_conduction_band_eV": 2.14}, {"charges": "0/-2", "above_valence_band_eV": 2.43, "below_conduction_band_eV": 0.11}], "formation_energy_with_fermi_level_at_valence_band_top_eV": {"+2": 0.85, "+1": 1.27, "0": 1.65, "-2": 6.5}, "formation_energy_with_fermi_level_in_mid_gap_eV": 1.65, "growth_for_these_energies": {"favours_the_defect": "most", "chemical_potentials_from_elements_at_0_K_eV": {"Se": 0.0}, "in_equilibrium_with": ["elemental Se"]}, "opposite_growth": {"chemical_potentials_from_elements_at_0_K_eV": {"Se": -3.44}, "in_equilibrium_with": ["solid Na₂Se from the Materials Project", "solid NaSm₃Se₄ from Alexandria"], "adds_to_formation_energy_eV": 3.44}, "capture_of_a_carrier": {"charge_before": 2, "captures": "electron", "zero_phonon_line_eV": 2.11, "relaxation_energy_eV": 1.14, "mean_phonon_energy_meV": 16, "huang_rhys_factor": 72.3, "classical_barrier_to_nonradiative_capture_eV": 0.2, "emission_peak_if_radiative_eV": 0.97, "emission_width_at_300_K_eV": 0.58}}, "ground_state": {"method": "r²SCAN+rVV10", "program": "our DFT code", "energy_above_hull_meV_per_atom": 0, "magnetic_order_without_4f_moments": "none"}, "notes_on_the_results": {"notes": ["Aligned by the mean electrostatic potential, HSE06's valence-band top lies 0.27 eV below r²SCAN+rVV10's, and its conduction-band bottom 0.17 eV above r²SCAN+rVV10's, whose gap is 2.10 eV with the supercell's settings. The 4f electrons of Sm are held in the core, so any band edge, level or trapping that they would bring is left out. Unless it is said below, a deep level stays put while those edges move, so its depth changes by that edge's shift.", "The level (+2/0) takes more than one electron at once, but there the charge +1 lies 0.03 eV higher, so near that a negative U isn't shown. The level (0/−2) takes more than one electron at once (negative U), and there the charge −1 lies 0.26 eV higher with its hole self-trapped (and its self-interaction taken out).", "At a charge of −2, it has 1 Na at 2.51 Å, 3 Sm at 2.76 Å and 3 Se at 2.95 to 2.98 Å, and one Na atom has moved 0.8 Å away from it. At a charge of 0, it has 1 Se at 2.36 Å, 1 Na at 2.63 Å and 1 Sm at 2.80 Å, and one Se atom has moved 1.2 Å away from it. At a charge of +2, it has 3 Se at 2.56 Å and 1 Na at 2.67 Å, and one Na atom has moved 1.0 Å away from it.", "At a charge of +2 the defect can capture an electron from the conduction-band bottom, which frees 2.11 eV. The atoms then move, by 11.1 amu^½ Å in mass-weighted distance, and give 1.14 eV to phonons, so the emission peaks at 0.97 eV. Of that relaxation, 0.22 eV is the correction for the cell's size, mostly for the ions' polarisation beyond it. The motion and its forces are only those within the cell. By the forces that set off that motion, the phonons' mean energy is 16 meV, and so the Huang–Rhys factor is 72. That makes the band 0.32 eV wide at half its height in the cold, and 0.58 eV at 300 K. The two states' parabolas cross 0.20 eV up, which is the classical barrier to capture without light. Any error in HSE06's gap passes into these energies. This capture is at the level (+2/+1), 0.43 eV above the valence-band top and 2.11 eV below the conduction-band bottom. That isn't among the levels above, since the state at a charge of +1 misses being stable by 0.03 eV where it comes nearest. In that state, with one unpaired electron and 48% of the atoms' spin on one Se, it has 2 Se at 2.50 to 2.53 Å and 2 Na at 2.69 Å. Stiff modes rule the phonons' mean energy, so the Huang–Rhys factor is a lower bound. In our tests in GaN, this method's emission peaks were 0.15 to 0.9 eV too low.", "That near the conduction-band bottom, and at so high a charge, (0/−2) may not lie in the gap at all, given the error of the correction for the cell's size.", "With the Fermi level at the valence-band top, the formation energy is 4.34 eV at a charge of −1. By these runs that charge is never stable.", "The level (0/−2) lies inside r²SCAN's own conduction band, and would leave the gap if it moved with that edge to HSE06's. Each charge's spin was chosen at a k-point that splits degenerate levels, and in PBEsol unless another came close there, so a higher one may be the true one. Only its likeliest places were calculated, so a lower one may have been missed. Only the nearest neighbours are listed, so longer bonds may be left out. HSE06 often makes so wide a gap too narrow, by a few tenths of an eV or, in the widest, by over 2 eV, so levels may lie further from one edge or both than is given, and one just inside the true gap may be missed. The edges' error also passes into the formation energies of charged states, and of those with a shallow or localised carrier.", "The remaining notes are on the crystal's structure and ground state.", "An estimate puts this formula's other structure higher. It rests on a stored DFT result in VASP's r²SCAN+rVV10, shifted by a fit to the scale of our DFT code's r²SCAN+rVV10. Only the shift depends on a structure that a learned potential relaxed."], "on_the_method": {"known_error": "This sort of defect wasn't checked systematically, but donors' levels deeper than 0.1 eV were 0.4 eV from measured ones on average, and anion vacancies' 0.6 eV; formation energies were 0.5 eV off for Schottky and Frenkel pairs, nearly all in halides, and a like calculation of neutral oxygen vacancies was 0.8 eV off."}}, "run_times": {"this_property": ["Our DFT code, r²SCAN single point, 2 runs (4 atoms): 6 s (108 k-points) and 8 s (392 k-points) on 4 vCPUs (AMD EPYC).", "Our DFT code, r²SCAN single point with band energies, 3 runs (4 atoms): from 5 s (196 k-points, bands at 4 k-points) to 9 s (108 k-points, bands at 68 k-points) on 4 vCPUs (AMD EPYC), summing to 20 s.", "Our DFT code, HSE06 single point with band energies (4 atoms, 108 k-points, bands at 1 k-point): 18 s on 16 vCPUs (AMD EPYC).", "Our DFT code, r²SCAN DFPT Γ-point phonons, permittivity and Born charges with their ground state (4 atoms, 196 k-points, 256-point k-mesh for the field's response in a reduced basis, 1,944-point k-mesh for the sum of the electric susceptibility): 4.8 min on 4 vCPUs (AMD EPYC).", "pydefect, finite-size charge corrections, 23 runs: 2 to 3 s each on 4 vCPUs (AMD EPYC), summing to 59 s.", "Its runs, timed or not, include those on the perfect crystal, and any on an element, but not those behind its hull of competing phases."]}}